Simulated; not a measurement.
{"formula": "Mo2SiP", "space_group": "Imm2", "property": "electric field gradients and quadrupole couplings", "method": {"name": "r²SCAN", "program": "dft", "known_error": "In our tests on 74 crystals, 83 quadrupole couplings of various elements lay typically 10% from the measured ones, and within 25% four times in five, though small ones can be far off."}, "notes": ["The gradients are for atoms at rest. Vzz is the tensor's principal value of largest size. A coupling is the size of eQVzz/h, for the isotope's tabulated quadrupole moment Q (Stone, IAEA, INDC(NDS)-0833, 2021). A site's number counts its element's sites in the structure's order."], "caution": "Some of these results are doubtful; see the notes after them.", "structure": {"cell": {"a": 3.242, "b": 3.309, "c": 10.961}, "sites": [["Mo", "2a", 0, 0, 0], ["Mo", "2b", 0, 0.5, 0.2463], ["Si", "2a", 0, 0, 0.4195], ["P", "2b", 0, 0.5, 0.6681]], "relaxed_in": "r²SCAN", "starting_structure": "a calculated one from the Alexandria database"}, "values": {"sites": {"Mo1": {"Vzz_1e21_V_per_m2": -4.05, "asymmetry": 0.8, "Vzz_axis": "along b", "isotope": "95Mo", "quadrupole_coupling_size_MHz": 2.16, "highest_NQR_line_MHz": 0.589}, "Mo2": {"Vzz_1e21_V_per_m2": 2.22, "asymmetry": 0.1, "Vzz_axis": "along b", "isotope": "95Mo", "quadrupole_coupling_size_MHz": 1.18, "highest_NQR_line_MHz": 0.354}, "Si": {"Vzz_1e21_V_per_m2": 2.24, "asymmetry": 0.96}, "P": {"Vzz_1e21_V_per_m2": -0.98, "asymmetry": 0.5}}}, "ground_state": {"method": "r²SCAN", "program": "dft", "energy_above_hull_meV_per_atom": 100, "magnetic_order": "none"}, "notes_on_the_results": {"notes": ["By Löwdin's projections, Mo1's d orbitals hold 5.55 electrons, and dxy + dx²−y² − (dxz + dyz)/2 − dz² is −0.12, with z along the axis of Vzz; Mo2's d orbitals hold 5.47 electrons, and dxy + dx²−y² − (dxz + dyz)/2 − dz² is +0.08, with z along the axis of Vzz. These counts move charge from anions to cations, so they compare only between sites with like neighbours, and to about 0.03 electron. A positive imbalance makes Vzz more positive, but uneven p orbitals, which aren't counted, often outweigh it.", "At Si and P, a coarser mesh of k-points may change the gradient by up to a quarter, or by 0.04 × 10²¹ V/m² where it is small.", "Where the asymmetry is near 1, Vzz's sign and axis say little."]}, "run_times": {"this_property": ["r²SCAN single point with electric field gradients, 2 runs (4 atoms): 13 s (7,776 k-points) and 39 s (18,432 k-points) on 16 vCPUs (Intel Xeon).", "r²SCAN single point (4 atoms, 3,840 k-points): 39 s on 4 vCPUs (Intel Xeon).", "Together these used 16 vCPU-minutes."]}}